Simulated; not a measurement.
{"formula": "SrScIrO6", "space_group": "P312", "property": "Mössbauer parameters", "of": {"nucleus": "193Ir"}, "method": {"name": "r²SCAN", "program": "dft", "known_error": "These runs use the DFT code's usual PAW data, as the ground state did."}, "notes": ["The hyperfine field rests on the calculated magnetic order, leaves out its orbital and dipolar parts, which can be as large, and isn't given as a value. It has hardly been tested at this nucleus, and may be several times off.", "Spin–orbit coupling is left out, which can move the gradients at and beside Ir. In our tests it moved some heavy elements' by next to nothing, and Bi's in Bi₂Se₃ by over half.", "The gradients are those of the magnetic state, whose order, uneven filling of the orbitals or slight distortion can give a site a gradient or an asymmetry that the structure's symmetry forbids.", "The gradient at Ir depends on how its open d shell is filled, which spin–orbit coupling, left out here, can change. In our tests on four salts of Fe with nearly degenerate d orbitals, the splittings were mostly 1.6 to 3 times too large.", "The remaining notes are on the crystal's structure and ground state.", "Without a U, r²SCAN can turn an insulating oxide or halide with moments into a metal.", "The magnetic orders were compared without spin–orbit coupling, which is strong on Ir, and can change which is lowest.", "r²SCAN can give a metal moments that are too large, or that the real one lacks, and can choose the wrong order."], "caution": "The crystal's structure or ground state is in some doubt; see the notes after the results.", "values": {"sites": {"Ir": {"isomer_shift_mm_per_s": 1.6, "quadrupole_splitting_mm_per_s": 0.34, "Vzz_1e21_V_per_m2": 2.22, "asymmetry": 0, "Vzz_axis": "along c", "contact_hyperfine_field_T": null}}}, "structure": {"cell": {"a": 5.303, "c": 5.278}, "sites": [["Sr", "1a", 0, 0, 0], ["Sc", "1d", "1/3", "2/3", 0.5], ["Ir", "1f", "2/3", "1/3", 0.5], ["O", "6l", 0.3852, 0.0274, 0.7041]], "relaxed_in": "r²SCAN", "starting_structure": "a calculated one from the Alexandria database"}, "ground_state": {"method": "r²SCAN", "program": "dft", "energy_above_hull_meV_per_atom": 92, "magnetic_order": "ferromagnetic"}, "notes_on_the_results": {"notes": ["The parameters are for atoms at rest. Velocities are for the γ ray of 73 keV. The splitting has the sign of eQVzz, for the ground level's tabulated quadrupole moment Q of +751 mb (Stone, IAEA, INDC(NDS)-0833, 2021).", "At Ir the calculation gives a contact hyperfine field of −66.9 T, counted as positive along the crystal's net spin moment.", "By Löwdin's projections in the DFT code, Ir's d orbitals hold 6.43 electrons, and dxy + dx²−y² − (dxz + dyz)/2 − dz² is +0.01, with z along the axis of Vzz. These counts move charge from anions to cations, so they compare only between sites with like neighbours, and to about 0.03 electron. A positive imbalance makes Vzz more positive, but uneven p orbitals, which aren't counted, often outweigh it.", "The isomer shift is against Ir metal, from the density at the nucleus by a straight line that is fitted to the measured shifts of 7 sites. So few sites make the known error itself unsure, and five of them are complex ions, which we calculated in salts of our own choice.", "The remaining notes are on the crystal's structure and ground state.", "The Ir ions lie on a symmetry axis and, by a rough count from the net moment, may have their d level partly filled. Uniform strains that split it led to no clearly lower state, but no run started from a Jahn–Teller distortion that alternates from ion to ion. So r²SCAN could have missed a gap that needs such a distortion, or an order of the orbitals or charges."]}, "run_times": {"this_property": ["r²SCAN single point with electric field gradients (9 atoms, 16×16×16 k-mesh, spin-polarised): 80 s on 16 vCPUs (Intel Xeon).", "r²SCAN single point with electric field gradients on a coarser k-mesh as a check (9 atoms, 1,452 k-points, spin-polarised): 1.8 min on 4 vCPUs (Intel Xeon).", "r²SCAN single point (9 atoms, 1,536 k-points, spin-polarised): 53 s on 16 vCPUs (AMD EPYC).", "Together these used 43 vCPU-minutes."]}}